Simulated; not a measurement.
{"formula": "Sr3GeSe4", "space_group": "Pmn2_1", "property": "dielectric response", "method": {"name": "r²SCAN perturbation theory for the field, and r²SCAN+rVV10 finite displacements for the vibrations, at 0 K", "program": "dft", "known_error": "In our tests against measurements, in r²SCAN, electronic permittivities of main-group and closed-shell compounds were typically 4% too high (65 crystals), and static ones from 20 to 40 were 16% off (20, mostly measured at room temperature)."}, "notes": ["The indices and the reflectance, at normal incidence, hold well below the gap and above the vibrations, and the polarisability is by Clausius and Mossotti's relation. A single permittivity is a mean over directions, and the single index and the reflectance follow from the mean electronic permittivity. The principal indices are listed lowest first, and the birefringence is their spread.", "Tensors have x along a and y in the plane of a and b, and a Born tensor is that of the atom at its site's listed position, with a row for each direction of the field. An element's sites are numbered in the structure's order.", "The listed frequencies are harmonic, at Γ and transverse, with each degenerate set given once. Stability away from Γ wasn't calculated.", "The static permittivity is for a cell that keeps its shape, so it leaves out any part from a piezoelectric strain.", "The remaining notes are on the crystal's structure and ground state.", "The gap in r²SCAN+rVV10 is typically 20 to 30% too narrow, by our tests."], "values": {"static_permittivity": 36.5, "electronic_permittivity": 5.82, "ionic_permittivity": 30.6, "refractive_index": 2.41, "principal_refractive_indices": [2.376, 2.384, 2.476], "birefringence": 0.1, "reflectance_below_the_gap": 0.171, "electronic_polarisability_Å3_per_formula_unit": 34.6, "static_permittivity_tensor": [[87.5, 0, 0], [0, 10.8, 0], [0, 0, 11.1]], "electronic_permittivity_tensor": [[6.13, 0, 0], [0, 5.64, 0], [0, 0, 5.68]], "born_charges_e": [{"site": "Sr1", "mean": 2.47, "tensor": [[2.72, 0, 0], [0, 2.34, -0.04], [0, -0.05, 2.35]]}, {"site": "Sr2", "mean": 2.29, "tensor": [[2.13, 0.03, 0.06], [0.25, 2.37, 0.01], [0.36, 0, 2.37]]}, {"site": "Ge", "mean": 2.57, "tensor": [[3.46, 0, 0], [0, 2.08, 0.55], [0, 0.53, 2.16]]}, {"site": "Se1", "mean": -2.25, "tensor": [[-2.0, 0, 0], [0, -2.87, -0.18], [0, -0.29, -1.88]]}, {"site": "Se2", "mean": -2.27, "tensor": [[-2.01, 0, 0], [0, -1.87, -0.3], [0, -0.18, -2.94]]}, {"site": "Se3", "mean": -2.54, "tensor": [[-3.21, 0.06, -0.09], [0.15, -2.21, 0], [-0.3, -0.01, -2.22]]}], "infrared_active_frequencies_cm-1": [29, 46, 46, 47, 60, 60, 63, 63, 82, 83, 88, 99, 100, 102, 108, 109, 123, 128, 139, 150, 151, 152, 153, 153, 156, 158, 158, 159, 162, 162, 167, 170, 171, 189, 191], "permittivity_that_each_adds": [23.8, 0.0, 0.0, 1.98, 0.09, 0.1, 0.02, 0.01, 0.23, 0.24, 0.06, 0.05, 0.02, 0.02, 0.02, 0.0, 0.07, 0.88, 0.0, 0.59, 0.63, 0.01, 0.22, 0.19, 0.01, 0.0, 0.01, 0.04, 0.04, 0.03, 0.35, 0.38, 0.32, 0.14, 0.13], "other_optical_frequencies_cm-1": [33, 42, 63, 70, 91, 125, 151, 157, 163, 168], "highest_polar_longitudinal_frequency_cm-1": 217}, "structure": {"cell": {"a": 12.284, "b": 6.188, "c": 6.188}, "sites": [["Sr", "2a", 0, 0.2453, 0], ["Sr", "4b", 0.2499, 0.2488, 0.499], ["Ge", "2a", 0, 0.7816, 0.4642], ["Se", "2a", 0, 0.1922, 0.4971], ["Se", "2a", 0, 0.7484, 0.0538], ["Se", "4b", 0.2456, 0.7493, 0.4976]], "relaxed_in": "r²SCAN+rVV10", "starting_structure": "a calculated one from the Alexandria database"}, "ground_state": {"method": "r²SCAN+rVV10", "program": "dft", "energy_above_hull_meV_per_atom": 49, "magnetic_order": "none"}, "notes_on_the_results": {"notes": ["Of the 30.6 that the ions add to the mean permittivity, 23.8 comes from the vibration at 29 cm⁻¹ (kinetic energy 61% Ge and 31% Se). The polar vibrations' mean frequency, weighted by what each adds and taken over inverse squares, is 32 cm⁻¹.", "The lowest optical vibration's kinetic energy is 61% Ge and 31% Se, and the highest one's 60% Ge and 38% Se."]}, "run_times": {"this_property": ["r²SCAN+rVV10 finite-difference Γ-point phonons with their ground state (16 atoms, 36 k-points): 4.3 min on 16 vCPUs (Intel Xeon).", "r²SCAN DFPT permittivity and Born charges with their ground state (16 atoms, 36 k-points, 108-point k-mesh for the density and further k-points of its own for the field's response): 3.1 min on 16 vCPUs (Intel Xeon).", "Together these used 2.0 vCPU-hours."]}}